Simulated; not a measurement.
{"formula": "BaZnF4", "space_group": "Cmc2_1", "property": "point defect", "of": {"defect": "F vacancy", "site": ["F", "4a", 0, 0.4718, 0.3615]}, "method": {"name": "r²SCAN supercell at one k-point, searched from several starting structures in PBEsol, corrected for its size, and set against HSE06's band edges", "program": "VASP 6.6.1, with our DFT code for the band edges and the permittivity, and pydefect 0.10.1 for the correction", "known_error": "Seven anion vacancies' levels were 0.6 eV from measured ones on average; formation energies were 0.5 eV off for Schottky and Frenkel pairs, nearly all in halides, and a like calculation of neutral oxygen vacancies was 0.8 eV off."}, "notes": ["The remaining notes are on the crystal's structure and ground state.", "The gap of a halide in r²SCAN is typically 25 to 35% too narrow, by our tests."], "caution": "Some of these results are doubtful; see the notes after them.", "values": {"host_band_gap_eV": 7.14, "stable_charges": [1, -1], "transition_levels": [{"charges": "+1/-1", "above_valence_band_eV": 5.19, "below_conduction_band_eV": 1.94}], "formation_energy_with_fermi_level_at_valence_band_top_eV": {"+1": -3.76, "0": 1.88, "-1": 6.62}, "formation_energy_with_fermi_level_in_mid_gap_eV": -0.19, "growth_for_these_energies": {"favours_the_defect": "most", "chemical_potentials_from_elements_at_0_K_eV": {"F": -3.96}, "in_equilibrium_with": ["elemental Zn", "solid BaF₂ from the Materials Project", "solid Ba₆Zn₇F₂₆ from the Materials Project"]}, "opposite_growth": {"chemical_potentials_from_elements_at_0_K_eV": {"F": -1.09}, "in_equilibrium_with": ["F₂ gas at 1000 K and 1 bar"], "adds_to_formation_energy_eV": 2.87}, "capture_of_a_carrier": {"charge_before": -1, "captures": "hole", "zero_phonon_line_eV": 4.74, "relaxation_energy_eV": 2.25, "mean_phonon_energy_meV": 32, "huang_rhys_factor": 69.4, "classical_barrier_to_nonradiative_capture_eV": 0.69, "emission_peak_if_radiative_eV": 2.5, "emission_width_at_300_K_eV": 0.85}}, "structure": {"cell": {"a": 4.212, "b": 14.497, "c": 5.823}, "sites": [["Ba", "4a", 0, 0.1463, 0], ["Zn", "4a", 0, 0.4122, 0.0375], ["F", "4a", 0, 0.0777, 0.5483], ["F", "4a", 0, 0.3012, 0.2394], ["F", "4a", 0, 0.3312, 0.767], ["F", "4a", 0, 0.4718, 0.3615]], "relaxed_in": "r²SCAN", "starting_structure": "a measured one from the Crystallography Open Database"}, "ground_state": {"method": "r²SCAN", "program": "our DFT code", "energy_above_hull_meV_per_atom": 2, "magnetic_order": "none"}, "notes_on_the_results": {"notes": ["Charges from +1 to −1 were calculated, in a supercell of 48 atoms whose images lie 9.5 Å apart. There, at one mean-value k-point, away from Γ, VASP relaxed eleven defect structures with PBEsol, and then, with r²SCAN, the best at each charge that the defect held. A relaxation stops, often at its first step in the second functional, once it is predicted to gain under 4 meV more in the first or 8 meV in the second, and that gain is counted. One that runs out of steps may have up to 50 meV left. The size correction (after Kumagai and Oba) uses a static permittivity of 9.7 to 16.3 by axis. Of three sites it is on the one that is lowest at a charge of +1, by 0.05 and 0.07 eV in PBEsol. Its other charges were started only there, and on another site its levels may differ. Of the four sites that F has, only three were calculated.", "Aligned by the mean electrostatic potential, HSE06's valence-band top lies 1.31 eV below r²SCAN's, and its conduction-band bottom 0.45 eV above r²SCAN's, whose gap is 5.37 eV with the supercell's settings. Unless it is said below, a deep level stays put while those edges move, so its depth changes by that edge's shift.", "The level (+1/−1) takes more than one electron at once (negative U), and there the charge 0 lies 0.45 eV higher.", "At a charge of +1, one F atom nearby moves 1.8 Å, to lie between two empty sites, and then has 2 Zn at 1.93 to 2.22 Å and 1 Ba at 2.83 Å. At a charge of −1, one Zn atom nearby moves 1.0 Å towards the site, and then has 4 F at 2.01 to 2.30 Å and 1 Zn at 2.42 Å.", "These energies put the crystal 2 meV per atom above its competing phases of other formulas, which is within the functional's error, so it is taken as level with them, which narrows the chemical potentials' range or fixes them.", "At a charge of −1 the defect can capture a hole from the valence-band top, which frees 4.74 eV. The atoms then move, by 8.6 amu^½ Å in mass-weighted distance, and give 2.25 eV to phonons, so the emission peaks at 2.50 eV. Of that relaxation, 0.69 eV is the correction for the cell's size, mostly for the ions' polarisation beyond it. The motion and its forces are only those within the cell. By the forces that set off that motion, the phonons' mean energy is 32 meV, and so the Huang–Rhys factor is 69. That makes the band 0.63 eV wide at half its height in the cold, and 0.85 eV at 300 K. The two states' parabolas cross 0.69 eV up, which is the classical barrier to capture without light. Any error in HSE06's gap passes into these energies. This capture is at the level (0/−1), 4.74 eV above the valence-band top and 2.39 eV below the conduction-band bottom. That isn't among the levels above, since the state at a charge of 0 misses being stable by 0.45 eV where it comes nearest. In that state, with one unpaired electron and 41% of the atoms' spin on one Zn, its 2 nearest Zn (at first 1.97 to 2.08 Å away) move about 0.25 Å inwards. Stiff modes rule the phonons' mean energy, so the Huang–Rhys factor is a lower bound. The hole is taken from its band's edge, though by this method it first traps itself in this crystal, by 1.40 eV, which would lower the zero-phonon line by as much. In our tests in GaN, this method's emission peaks were 0.15 to 0.9 eV too low.", "F₂ is taken as no richer than at 1000 K and 1 bar, and all else is at 0 K. With the Fermi level less than 3.76 eV above the valence-band top, or less than 0.51 eV below the conduction-band bottom, its energy is below zero, so it would form until it had pushed the Fermi level back.", "Only the nearest neighbours are listed, so longer bonds may be left out. HSE06 often makes so wide a gap too narrow, by a few tenths of an eV or, in the widest, by over 2 eV, so levels may lie further from one edge or both than is given, and one just inside the true gap may be missed. The edges' error also passes into the formation energies of charged states, and of those with a shallow or localised carrier."]}, "run_times": {"this_property": ["Our DFT code, r²SCAN single point (12 atoms, 48 k-points): 11 s on 4 vCPUs (AMD EPYC).", "Our DFT code, HSE06 single point with band energies (12 atoms, 36 k-points, bands at 3 k-points): 51 s on 16 vCPUs (AMD EPYC).", "Our DFT code, r²SCAN single point with band energies (12 atoms, 135 k-points, bands at 4 k-points): 13 s on 4 vCPUs (AMD EPYC).", "Our DFT code, r²SCAN DFPT Γ-point phonons, permittivity and Born charges with their ground state (12 atoms, 48 k-points, further k-points of its own for the field's response): 24 s on 16 vCPUs (AMD EPYC).", "pydefect, finite-size charge corrections, 11 runs: 2 to 4 s each on 4 vCPUs, summing to 25 s.", "Its runs, timed or not, include those on the perfect crystal, and any on an element, but not those behind its hull of competing phases."]}}